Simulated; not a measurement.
{"formula": "WMoO6", "space_group": "Amm2", "property": "point defect", "of": {"defect": "Nb on Mo's site"}, "method": {"name": "HSE06 supercell at one k-point, with the atoms held where r²SCAN left them after a search in PBEsol, and corrected for its size", "program": "VASP 6.6.1, with our DFT code for the band gap and the permittivities, and pydefect 0.10.1 for the correction", "known_error": "Only two deep acceptors' levels were checked, which were 0.06 and 0.13 eV deeper than measured."}, "notes": ["Charges from +3 to −1 were calculated, in a supercell of 64 atoms whose images lie 10.7 Å apart. There, at one mean-value k-point, away from Γ, VASP relaxed 16 defect structures with PBEsol, and then, with r²SCAN, the best at each charge that the defect held. A relaxation stops, often at its first step in the second functional, once it is predicted to gain under 4 meV more in the first or 8 meV in the second, and that gain is counted. One that runs out of steps may have up to 50 meV left. The size correction (after Kumagai and Oba) uses a static permittivity of 9 to 176 by axis.", "Where Nb has a partly filled d or f shell, its levels are less sure, since its structures and spins are r²SCAN's, and a hybrid too can misplace such a shell.", "Only the nearest neighbours are listed, so longer bonds may be left out.", "In such a compound of Mo and W, HSE06's gap may be too wide as well as too narrow, and the levels' depths err with it.", "The remaining notes are on the crystal's structure and ground state.", "The gap in r²SCAN is typically 20 to 30% too narrow, by our tests."], "caution": "Some of these results are doubtful; see the notes after them.", "values": {"host_band_gap_eV": 2.73, "stable_charges": null, "transition_levels": [{"charges": "+2/-1", "above_valence_band_eV": null, "below_conduction_band_eV": null}]}, "structure": {"cell": {"a": 7.364, "b": 5.512, "c": 5.559}, "sites": [["W", "2a", 0, 0, 0], ["Mo", "2b", 0.5, 0, 0.1482], ["O", "4c", 0.2509, 0, 0.0693], ["O", "4d", 0, 0.2455, 0.7965], ["O", "4e", 0.5, 0.2443, 0.3425]], "relaxed_in": "r²SCAN", "starting_structure": "a calculated one from the Materials Project"}, "ground_state": {"method": "r²SCAN", "program": "our DFT code", "energy_above_hull_meV_per_atom": 7, "magnetic_order": "none"}, "notes_on_the_results": {"notes": ["VASP then ran HSE06 on five of the defect's structures and on the perfect cell, with the atoms held. Those are the states that were stable in r²SCAN or might become so, and the hybrid hasn't tested any other charge. The valence-band top is the perfect cell's highest level, moved by r²SCAN's step from its k-point to the true top, and the gap of 2.7 eV is HSE06's by our DFT code. These values leave out spin–orbit coupling, which narrows the ground state's gap by 0.07 eV.", "The study in r²SCAN has these doubts. The closed shell at a charge of +1 came out unstable beside a stable open one, from whose structure it wasn't started. So a lower form or spin of it may have been missed, and its energy and levels aren't settled. The hybrid ran only on its structures, so a level beside a charge of +1 isn't settled here either.", "As the Fermi level rises through the gap, the defect's charge seems to go from +2 to −1. (+2/−1) isn't settled, and came out 1.08 eV above the valence-band top and 1.64 eV below the conduction-band bottom. It takes more than one electron at once (negative U), and there the charge +1 lies 0.51 eV higher and 0 lies 0.49 eV higher.", "Counting from the valence-band top, the study from r²SCAN's energies, in the same gap, has (+2/−1) at 1.04 eV. Not all of that study's levels are settled.", "At a charge of −1, it has 4 O at 1.82 to 1.96 Å, where Mo had 4 O at 1.73 to 1.89 Å. At a charge of +2, with one unpaired electron and 90% of the atoms' spin on two O, it has 6 O at 1.86 to 2.19 Å, where Mo had 4 O at 1.73 to 1.89 Å, and lies 0.6 Å off the site, and one O atom has moved 1.3 Å off its site.", "At a charge of 0, HSE06 leaves a force of 1.5 eV/Å, net of any in the perfect cell, on an atom of a localised state that misses being stable by 0.49 eV, so that state might gain up to some tenths of an eV by relaxing.", "Another form of this crystal is 4 meV per atom lower, so this one may be unstable to a distortion that this supercell can't hold."]}, "run_times": {"this_property": ["Our DFT code, r²SCAN single point (8 atoms, 72 k-points): 5 s on 4 vCPUs (AMD EPYC).", "Our DFT code, HSE06 single point with band energies (8 atoms, 72 k-points, bands at 2 k-points): 24 s on 16 vCPUs (AMD EPYC).", "Our DFT code, r²SCAN single point with band energies (8 atoms, 200 k-points, bands at 4 k-points): 11 s on 4 vCPUs (AMD EPYC).", "Our DFT code, r²SCAN DFPT Γ-point phonons, permittivity and Born charges with their ground state (8 atoms, 128 k-points, further k-points of its own for the field's response): 18 s on 16 vCPUs (AMD EPYC).", "Our DFT code, r²SCAN DFPT Γ-point phonons with their ground state (8 atoms, 512 k-points): 22 s on 16 vCPUs (AMD EPYC).", "pydefect, finite-size charge corrections, 28 runs: 3 to 5 s each on 4 vCPUs (AMD EPYC), summing to 1.7 min.", "Its runs, timed or not, include those on the perfect crystal, and the semilocal search for the defect's structures."]}}